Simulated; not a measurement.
{"formula": "CaPtBi2", "space_group": "P4/nmm", "property": "optical response and colour of a metal", "method": {"name": "r²SCAN+rVV10", "program": "dft", "known_error": "In our tests on 21 metals, its reflectance near 633 nm missed the measured one by 4 percentage points in the median, but by 19 to 28 in copper, TiN and AuAl₂, and in an earlier test by 38 in VN."}, "notes": ["The spectrum is that of independent particles, without local fields or spin–orbit coupling. The free electrons' damping isn't calculated, but taken as 0.1 eV. The transitions between bands are smeared by 0.1 eV, and their lifetimes, which would smooth peaks and dips, are left out.", "A reflectance is a flat surface's at normal incidence, and the colour is that of its mirror reflection in daylight. They and ε are means over polarisations. The film is free-standing and has that mean ε, and the sunlight is AM1.5G. The sphere is far smaller than the wavelength, and a value for a range is a mean over photon energy.", "The lowest plasmon is taken as the first energy at which ε₁ rises through zero with an ε₂ under 2, or under 5 if that zero is sharp. The strongest peak of energy loss can lie far higher. Over 8 eV ε₁ often grazes zero, so the plasmon can be many eV wide, and another zero could have counted. Its energy hasn't been tested against measurement."], "structure": {"origin_choice": 2, "cell": {"a": 4.662, "c": 9.45}, "sites": [["Ca", "2c", 0.25, 0.25, 0.2301], ["Pt", "2a", 0.75, 0.25, 0], ["Bi", "2b", 0.75, 0.25, 0.5], ["Bi", "2c", 0.25, 0.25, 0.8362]], "relaxed_in": "r²SCAN+rVV10", "starting_structure": "a calculated one from the Alexandria database"}, "values": {"unscreened_plasma_energy_of_free_electrons_eV": 5.11, "least_unscreened_plasma_energy_over_polarisations_eV": 2.57, "polarisation_of_plasmon_and_onset": "across c", "lowest_plasmon_eV": 12.72, "interband_onset_eV": null, "reflectance_percent": {"450 nm": 47, "550 nm": 67, "633 nm": 71, "650 nm": 71}, "permittivity_at_633_nm": {"ε1": -14, "ε2": 11}, "interband_ε2": {"0.5 eV": 76, "0.75 eV": 52, "1 eV": 43, "1.25 eV": 25, "1.5 eV": 18, "2 eV": 9.9, "3 eV": 7.8, "5 eV": 6.3}, "plasmonic_quality_−ε1/ε2_at_633_nm": 1.3, "colour_CIELAB": {"L*": 85, "a*": -1, "b*": 17, "C*": 17}, "sunlight_absorbed_by_an_opaque_piece_percent": 31, "daylight_through_a_10_nm_film_percent": 43, "width_of_hyperbolic_range_eV": 0.0, "absorption_of_a_small_sphere_in_water_um2_per_um3": {"400 to 700 nm": 25, "700 to 1350 nm": 4.1}, "mean_interband_ε2_from_800_to_2500_nm": 40}, "ground_state": {"method": "r²SCAN+rVV10", "program": "dft", "energy_above_hull_meV_per_atom": 64, "magnetic_order": "none"}, "notes_on_the_results": {"notes": ["The free electrons' plasma energy is 5.11 eV (6.0 across c and 2.6 along c). The plasmon is given for light polarised across c, where the crystal conducts best. With the transitions between bands, the lowest plasmon lies at 12.72 eV, where that polarisation's ε₁ rises through zero and ε₂, with the free electrons' part, is 0.93.", "Up to 8 eV, the mean ε₂ of the transitions between bands has local peaks of 8.2 at 2.8 eV and 6.3 at 6.7 eV. For light polarised across c, the ε₂ of the transitions between bands is already over 1 at 0.3 eV, the lowest energy that is looked at, so no onset is given. A clear window, in which it stays under 1 just above the plasmon, is looked for only where the plasmon lies under 5 eV.", "At 633 nm, by axis, ε is −20 + 12i across c and −3.4 + 9.7i along c. Depending on the polarisation, it reflects 81% across c and 50% along c, a contrast of 30 points by the unrounded values.", "The absorption of a small sphere of it in water has no strong, clear peak between 0.5 and 5 eV, but rises to 74 μm² per μm³ by 5 eV. The sphere's plasmon needs ε₁ near −3.5 and a small ε₂.", "From 2.26 eV to 5.40 eV, ε₁ is negative for one polarisation and positive for another, and that is the widest of several such stretches. But to count as hyperbolic it has to be larger in size than ε₂ in both, and no such range is 0.05 eV wide. Within that stretch it comes nearest at 3.20 eV, where ε is −2.7 + 7.3i across c and 3.2 + 9.2i along c."]}, "run_times": {"this_property": ["r²SCAN+rVV10 single point with independent-particle optics (8 atoms, 294 k-points, 147-point k-mesh for the optics, 137 bands, k·p interpolation between the k-points): 65 s on 4 vCPUs (AMD EPYC)."]}}